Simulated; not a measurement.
{"series": "A free film of Al2O3, about 1.5 nm thick, at its crystal's own lattice, bare", "what_changes": "the phase and its face", "about": "These values are gathered from the members' own records, and the series may have further members that aren't given here. A pair of members is compared in the methods that have both. The methods disagree on it if two put it in opposite orders, each by more than any stated margin, and it's otherwise too close to tell if one is within that margin. Signs are counted likewise. A percentage is null where the mean size is within the margin. Agreement between methods doesn't show that they're right.", "quantities": [{"quantity": "the mean surface energy of its two faces, in J/m²", "methods_and_checks": ["Single points, in VASP unless another code is named, on r²SCAN+rVV10 structures that the learned potential PET-MAD searched, at 0 K with static nuclei. One-shot HSE06 is HSE06's energy and levels on r²SCAN+rVV10's orbitals, without self-consistency. r²SCAN+rVV10's bare surface energies, as means over Wulff shapes, against 17 measured on oxides, nearly all by calorimetry on powders: 28% off on average (our mark is 25%), and 7 are too large in size; the changes between them are 79% off (mark 50%), and 37 of 49 go the right way. This missed our marks. The measurements disagree too: monoclinic ZrO2 has 3.45 J/m² by its heat of solution (Radha et al., 2009), and 1.93 by that of adsorbing water (Drazin and Castro, 2015). r²SCAN+rVV10's shifts of the outer atoms, against 18 from diffraction on TiO2, Al2O3, MgO and ZnO: 64% off on average (our mark is 40%), and 12 are too large in size; 16 of 18 have the right sign. This missed our marks. A search with twice the effort, from another seed, found a lower form, by over 0.02 J/m², in 0 of 40 bare films that keep their phase. The largest gain was 0.00 J/m², or 0% of their mean surface energy. The records give the forms so found, but a film with no such start may have missed as much."], "members": [{"member": "α (corundum, R-3c), (0001) with 8 layers (1.7 nm)", "r²SCAN+rVV10": 2.151, "r²SCAN": 1.918, "PBEsol": 1.853, "LDA": 2.026, "one-shot HSE06": 1.744}, {"member": "α (corundum, R-3c), (01-12) with 8 layers (1.4 nm)", "r²SCAN+rVV10": 2.188, "r²SCAN": 1.954, "PBEsol": 1.834, "LDA": 2.034, "one-shot HSE06": 1.802}, {"member": "α (corundum, R-3c), (10-10) with 12 layers (1.6 nm)", "r²SCAN+rVV10": 2.659, "r²SCAN": 2.4, "PBEsol": 2.295, "LDA": 2.597}, {"member": "α (corundum, R-3c), (11-20) with 6 layers (1.4 nm)", "r²SCAN+rVV10": 2.533, "r²SCAN": 2.29, "PBEsol": 2.156, "LDA": 2.404, "one-shot HSE06": 2.127, "PBEsol in Quantum ESPRESSO": 2.217}, {"member": "θ (C2/m), (-201) with 6 layers (1.4 nm)", "r²SCAN+rVV10": 1.628, "r²SCAN": 1.421, "PBEsol": 1.29, "LDA": 1.451, "one-shot HSE06": 1.257, "HSE06": 1.254}, {"member": "θ (C2/m), (001) with 6 layers (1.6 nm)", "note": "It lies on another cut of the crystal than the one that breaks the fewest bonds, on which it ended higher or left its phase. Like films may lie on either cut, and a difference between them can be mainly due to that.", "r²SCAN+rVV10": 1.964, "r²SCAN": 1.748, "PBEsol": 1.71, "LDA": 1.905, "one-shot HSE06": 1.605, "HSE06": 1.601}, {"member": "θ (C2/m), (010) with 10 layers (1.5 nm)", "r²SCAN+rVV10": 2.144, "r²SCAN": 1.91, "PBEsol": 1.77, "LDA": 2.012, "one-shot HSE06": 1.72}, {"member": "θ (C2/m), (100) with 6 layers (1.7 nm)", "r²SCAN+rVV10": 0.998, "r²SCAN": 0.797, "PBEsol": 0.73, "LDA": 0.913, "one-shot HSE06": 0.676, "HSE06": 0.675}], "agreement": {"margin": 0.02, "all methods": {"on_each_member's_sign": {"agree": 8, "disagree": 0}, "on_each_pair's_order": {"agree": 26, "disagree": 0, "too_close_to_tell": 2}}, "r²SCAN against r²SCAN+rVV10": {"on_each_member's_sign": {"agree": 8, "disagree": 0}, "on_each_pair's_order": {"agree": 27, "disagree": 0, "too_close_to_tell": 1}, "mean_difference": -0.228, "mean_absolute_difference_as_percent_of_the_mean_size": 11.2, "mean_absolute_difference_in_changes_between_members_as_percent_of_their_mean_size": 3.8}, "PBEsol against r²SCAN+rVV10": {"on_each_member's_sign": {"agree": 8, "disagree": 0}, "on_each_pair's_order": {"agree": 26, "disagree": 0, "too_close_to_tell": 2}, "mean_difference": -0.328, "mean_absolute_difference_as_percent_of_the_mean_size": 16.2, "mean_absolute_difference_in_changes_between_members_as_percent_of_their_mean_size": 9.5}, "LDA against r²SCAN+rVV10": {"on_each_member's_sign": {"agree": 8, "disagree": 0}, "on_each_pair's_order": {"agree": 26, "disagree": 0, "too_close_to_tell": 2}, "mean_difference": -0.115, "mean_absolute_difference_as_percent_of_the_mean_size": 5.7, "mean_absolute_difference_in_changes_between_members_as_percent_of_their_mean_size": 8.5}, "one-shot HSE06 against r²SCAN+rVV10": {"on_each_member's_sign": {"agree": 7, "disagree": 0}, "on_each_pair's_order": {"agree": 20, "disagree": 0, "too_close_to_tell": 1}, "mean_difference": -0.382, "mean_absolute_difference_as_percent_of_the_mean_size": 19.7, "mean_absolute_difference_in_changes_between_members_as_percent_of_their_mean_size": 7.4}, "HSE06 against r²SCAN+rVV10": {"on_each_member's_sign": {"agree": 3, "disagree": 0}, "on_each_pair's_order": {"agree": 3, "disagree": 0}, "mean_difference": -0.353, "mean_absolute_difference_as_percent_of_the_mean_size": 23.1, "mean_absolute_difference_in_changes_between_members_as_percent_of_their_mean_size": 5.3}}}, {"quantity": "the film's energy over the compound's usual crystal, in meV per cation", "methods_and_checks": ["Single points, in VASP unless another code is named, on r²SCAN+rVV10 structures that the learned potential PET-MAD searched, at 0 K with static nuclei. One-shot HSE06 is HSE06's energy and levels on r²SCAN+rVV10's orbitals, without self-consistency. r²SCAN+rVV10's bare surface energies, as means over Wulff shapes, against 17 measured on oxides, nearly all by calorimetry on powders: 28% off on average (our mark is 25%), and 7 are too large in size; the changes between them are 79% off (mark 50%), and 37 of 49 go the right way. This missed our marks. The measurements disagree too: monoclinic ZrO2 has 3.45 J/m² by its heat of solution (Radha et al., 2009), and 1.93 by that of adsorbing water (Drazin and Castro, 2015). r²SCAN+rVV10's shifts of the outer atoms, against 18 from diffraction on TiO2, Al2O3, MgO and ZnO: 64% off on average (our mark is 40%), and 12 are too large in size; 16 of 18 have the right sign. This missed our marks. A search with twice the effort, from another seed, found a lower form, by over 0.02 J/m², in 0 of 40 bare films that keep their phase. The largest gain was 0.00 J/m², or 0% of their mean surface energy. The records give the forms so found, but a film with no such start may have missed as much."], "members": [{"member": "α (corundum, R-3c), (0001) with 8 layers (1.7 nm)", "r²SCAN+rVV10": 327.8, "r²SCAN": 292.4, "PBEsol": 282.4, "LDA": 308.8, "one-shot HSE06": 265.9}, {"member": "α (corundum, R-3c), (01-12) with 8 layers (1.4 nm)", "r²SCAN+rVV10": 414.9, "r²SCAN": 370.5, "PBEsol": 347.9, "LDA": 385.7, "one-shot HSE06": 341.7}, {"member": "α (corundum, R-3c), (10-10) with 12 layers (1.6 nm)", "r²SCAN+rVV10": 425.8, "r²SCAN": 384.3, "PBEsol": 367.5, "LDA": 415.9}, {"member": "α (corundum, R-3c), (11-20) with 6 layers (1.4 nm)", "r²SCAN+rVV10": 468.3, "r²SCAN": 423.4, "PBEsol": 398.6, "LDA": 444.5, "one-shot HSE06": 393.2}, {"member": "θ (C2/m), (-201) with 6 layers (1.4 nm)", "r²SCAN+rVV10": 424.9, "r²SCAN": 358.3, "PBEsol": 370.4, "LDA": 438.0, "one-shot HSE06": 313.8, "HSE06": 313.0}, {"member": "θ (C2/m), (001) with 6 layers (1.6 nm)", "note": "It lies on another cut of the crystal than the one that breaks the fewest bonds, on which it ended higher or left its phase. Like films may lie on either cut, and a difference between them can be mainly due to that.", "r²SCAN+rVV10": 426.1, "r²SCAN": 365.4, "PBEsol": 398.6, "LDA": 466.5, "one-shot HSE06": 330.4, "HSE06": 329.5}, {"member": "θ (C2/m), (010) with 10 layers (1.5 nm)", "r²SCAN+rVV10": 505.5, "r²SCAN": 436.4, "PBEsol": 448.6, "LDA": 530.0, "one-shot HSE06": 389.0}, {"member": "θ (C2/m), (100) with 6 layers (1.7 nm)", "r²SCAN+rVV10": 246.0, "r²SCAN": 189.6, "PBEsol": 218.4, "LDA": 282.6, "one-shot HSE06": 159.6, "HSE06": 159.2}], "agreement": {"margin": 3.0, "all methods": {"on_each_member's_sign": {"agree": 8, "disagree": 0}, "on_each_pair's_order": {"agree": 21, "disagree": 6, "too_close_to_tell": 1}}, "r²SCAN against r²SCAN+rVV10": {"on_each_member's_sign": {"agree": 8, "disagree": 0}, "on_each_pair's_order": {"agree": 23, "disagree": 2, "too_close_to_tell": 3}, "mean_difference": -52.4, "mean_absolute_difference_as_percent_of_the_mean_size": 12.9, "mean_absolute_difference_in_changes_between_members_as_percent_of_their_mean_size": 16.5}, "PBEsol against r²SCAN+rVV10": {"on_each_member's_sign": {"agree": 8, "disagree": 0}, "on_each_pair's_order": {"agree": 24, "disagree": 0, "too_close_to_tell": 4}, "mean_difference": -50.9, "mean_absolute_difference_as_percent_of_the_mean_size": 12.6, "mean_absolute_difference_in_changes_between_members_as_percent_of_their_mean_size": 20.9}, "LDA against r²SCAN+rVV10": {"on_each_member's_sign": {"agree": 8, "disagree": 0}, "on_each_pair's_order": {"agree": 24, "disagree": 1, "too_close_to_tell": 3}, "mean_difference": 4.09, "mean_absolute_difference_as_percent_of_the_mean_size": 6.1, "mean_absolute_difference_in_changes_between_members_as_percent_of_their_mean_size": 36.9}, "one-shot HSE06 against r²SCAN+rVV10": {"on_each_member's_sign": {"agree": 7, "disagree": 0}, "on_each_pair's_order": {"agree": 17, "disagree": 3, "too_close_to_tell": 1}, "mean_difference": -88.6, "mean_absolute_difference_as_percent_of_the_mean_size": 22.0, "mean_absolute_difference_in_changes_between_members_as_percent_of_their_mean_size": 24.3}, "HSE06 against r²SCAN+rVV10": {"on_each_member's_sign": {"agree": 3, "disagree": 0}, "on_each_pair's_order": {"agree": 2, "disagree": 0, "too_close_to_tell": 1}, "mean_difference": -98.4, "mean_absolute_difference_as_percent_of_the_mean_size": 26.9, "mean_absolute_difference_in_changes_between_members_as_percent_of_their_mean_size": 13.9}}}, {"quantity": "the film's gap, in eV", "methods_and_checks": ["Single points, in VASP unless another code is named, on r²SCAN+rVV10 structures that the learned potential PET-MAD searched, at 0 K with static nuclei. One-shot HSE06 is HSE06's energy and levels on r²SCAN+rVV10's orbitals, without self-consistency. The crystals' ionisation energies in HSE06, one-shot or self-consistent, against 9 from photoemission on oxides and GaN: 7% off on average (our mark is 10%), and 3 are too large in size; the changes between them are 71% off (mark 50%), and 24 of 27 go the right way. This missed our marks. A search with twice the effort, from another seed, found a lower form, by over 0.02 J/m², in 0 of 40 bare films that keep their phase. The largest gain was 0.00 J/m², or 0% of their mean surface energy. The records give the forms so found, but a film with no such start may have missed as much. One-shot gaps are wider than self-consistent ones by 10% in TiO2, 32% in CeO2, and within 5% of them in our other compounds that had both."], "members": [{"member": "α (corundum, R-3c), (0001) with 8 layers (1.7 nm)", "r²SCAN+rVV10": 5.42, "one-shot HSE06": 6.3}, {"member": "α (corundum, R-3c), (01-12) with 8 layers (1.4 nm)", "r²SCAN+rVV10": 4.84, "one-shot HSE06": 5.85}, {"member": "α (corundum, R-3c), (11-20) with 6 layers (1.4 nm)", "r²SCAN+rVV10": 4.04, "one-shot HSE06": 5.07}, {"member": "θ (C2/m), (-201) with 6 layers (1.4 nm)", "r²SCAN+rVV10": 5.08, "one-shot HSE06": 6.14, "HSE06": 6.19}, {"member": "θ (C2/m), (001) with 6 layers (1.6 nm)", "note": "It lies on another cut of the crystal than the one that breaks the fewest bonds, on which it ended higher or left its phase. Like films may lie on either cut, and a difference between them can be mainly due to that.", "r²SCAN+rVV10": 3.62, "one-shot HSE06": 4.63, "HSE06": 4.66}, {"member": "θ (C2/m), (010) with 10 layers (1.5 nm)", "r²SCAN+rVV10": 3.73, "one-shot HSE06": 4.75}, {"member": "θ (C2/m), (100) with 6 layers (1.7 nm)", "r²SCAN+rVV10": 5.21, "one-shot HSE06": 6.16, "HSE06": 6.17}], "agreement": {"margin": 0.05, "all methods": {"on_each_member's_sign": {"agree": 7, "disagree": 0}, "on_each_pair's_order": {"agree": 20, "disagree": 0, "too_close_to_tell": 1}}, "one-shot HSE06 against r²SCAN+rVV10": {"on_each_member's_sign": {"agree": 7, "disagree": 0}, "on_each_pair's_order": {"agree": 20, "disagree": 0, "too_close_to_tell": 1}, "mean_difference": 0.994, "mean_absolute_difference_as_percent_of_the_mean_size": 21.8, "mean_absolute_difference_in_changes_between_members_as_percent_of_their_mean_size": 7.6}, "HSE06 against r²SCAN+rVV10": {"on_each_member's_sign": {"agree": 3, "disagree": 0}, "on_each_pair's_order": {"agree": 2, "disagree": 0, "too_close_to_tell": 1}, "mean_difference": 1.04, "mean_absolute_difference_as_percent_of_the_mean_size": 22.4, "mean_absolute_difference_in_changes_between_members_as_percent_of_their_mean_size": 9.4}}}, {"quantity": "the crystal's ionisation energy through the film's faces, as their mean, in eV", "methods_and_checks": ["Single points, in VASP unless another code is named, on r²SCAN+rVV10 structures that the learned potential PET-MAD searched, at 0 K with static nuclei. One-shot HSE06 is HSE06's energy and levels on r²SCAN+rVV10's orbitals, without self-consistency. The crystals' ionisation energies in HSE06, one-shot or self-consistent, against 9 from photoemission on oxides and GaN: 7% off on average (our mark is 10%), and 3 are too large in size; the changes between them are 71% off (mark 50%), and 24 of 27 go the right way. This missed our marks. A search with twice the effort, from another seed, found a lower form, by over 0.02 J/m², in 0 of 40 bare films that keep their phase. The largest gain was 0.00 J/m², or 0% of their mean surface energy. The records give the forms so found, but a film with no such start may have missed as much. One-shot gaps are wider than self-consistent ones by 10% in TiO2, 32% in CeO2, and within 5% of them in our other compounds that had both."], "members": [{"member": "α (corundum, R-3c), (0001) with 8 layers (1.7 nm)", "r²SCAN+rVV10": 6.77, "one-shot HSE06": 7.58}, {"member": "α (corundum, R-3c), (01-12) with 8 layers (1.4 nm)", "r²SCAN+rVV10": 7.29, "one-shot HSE06": 8.1}, {"member": "α (corundum, R-3c), (11-20) with 6 layers (1.4 nm)", "r²SCAN+rVV10": 8.83, "one-shot HSE06": 9.64}, {"member": "θ (C2/m), (-201) with 6 layers (1.4 nm)", "r²SCAN+rVV10": 8.26, "one-shot HSE06": 9.1, "HSE06": 9.05}, {"member": "θ (C2/m), (001) with 6 layers (1.6 nm)", "note": "It lies on another cut of the crystal than the one that breaks the fewest bonds, on which it ended higher or left its phase. Like films may lie on either cut, and a difference between them can be mainly due to that.", "r²SCAN+rVV10": 8.47, "one-shot HSE06": 9.32, "HSE06": 9.27}, {"member": "θ (C2/m), (010) with 10 layers (1.5 nm)", "r²SCAN+rVV10": 8.5, "one-shot HSE06": 9.34}, {"member": "θ (C2/m), (100) with 6 layers (1.7 nm)", "r²SCAN+rVV10": 7.03, "one-shot HSE06": 7.88, "HSE06": 7.81}], "agreement": {"margin": 0.05, "all methods": {"on_each_member's_sign": {"agree": 7, "disagree": 0}, "on_each_pair's_order": {"agree": 20, "disagree": 0, "too_close_to_tell": 1}}, "one-shot HSE06 against r²SCAN+rVV10": {"on_each_member's_sign": {"agree": 7, "disagree": 0}, "on_each_pair's_order": {"agree": 20, "disagree": 0, "too_close_to_tell": 1}, "mean_difference": 0.83, "mean_absolute_difference_as_percent_of_the_mean_size": 10.5, "mean_absolute_difference_in_changes_between_members_as_percent_of_their_mean_size": 2.2}, "HSE06 against r²SCAN+rVV10": {"on_each_member's_sign": {"agree": 3, "disagree": 0}, "on_each_pair's_order": {"agree": 3, "disagree": 0}, "mean_difference": 0.79, "mean_absolute_difference_as_percent_of_the_mean_size": 10.0, "mean_absolute_difference_in_changes_between_members_as_percent_of_their_mean_size": 1.4}}}, {"quantity": "the mean surface stress, in N/m", "methods_and_checks": ["Single points, in VASP unless another code is named, on r²SCAN+rVV10 structures that the learned potential PET-MAD searched, at 0 K with static nuclei. One-shot HSE06 is HSE06's energy and levels on r²SCAN+rVV10's orbitals, without self-consistency. It hasn't been checked against measurements. A search with twice the effort, from another seed, found a lower form, by over 0.02 J/m², in 0 of 40 bare films that keep their phase. The largest gain was 0.00 J/m², or 0% of their mean surface energy. The records give the forms so found, but a film with no such start may have missed as much."], "members": [{"member": "α (corundum, R-3c), (0001) with 8 layers (1.7 nm)", "r²SCAN+rVV10": -4.44}, {"member": "α (corundum, R-3c), (01-12) with 8 layers (1.4 nm)", "r²SCAN+rVV10": 0.8}, {"member": "α (corundum, R-3c), (10-10) with 12 layers (1.6 nm)", "r²SCAN+rVV10": 3.85}, {"member": "α (corundum, R-3c), (11-20) with 6 layers (1.4 nm)", "r²SCAN+rVV10": 1.94}, {"member": "θ (C2/m), (-201) with 6 layers (1.4 nm)", "r²SCAN+rVV10": -2.79}, {"member": "θ (C2/m), (001) with 6 layers (1.6 nm)", "note": "It lies on another cut of the crystal than the one that breaks the fewest bonds, on which it ended higher or left its phase. Like films may lie on either cut, and a difference between them can be mainly due to that.", "r²SCAN+rVV10": -1.12}, {"member": "θ (C2/m), (010) with 10 layers (1.5 nm)", "r²SCAN+rVV10": 1.51}, {"member": "θ (C2/m), (100) with 6 layers (1.7 nm)", "r²SCAN+rVV10": 3.01}]}]}